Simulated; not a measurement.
{"formula": "Rh5Ir", "space_group": "C2/m", "property": "Mössbauer parameters", "of": {"nucleus": "193Ir"}, "method": {"name": "r²SCAN", "program": "dft", "known_error": "These runs use's own PAW data, which differ from the ground state's."}, "notes": ["Spin–orbit coupling is left out, which can move the gradients at and beside Ir. In our tests it moved some heavy elements' by next to nothing, and Bi's in Bi₂Se₃ by over half."], "values": {"sites": {"Ir": {"isomer_shift_mm_per_s": 0.75, "quadrupole_splitting_mm_per_s": -0.17, "Vzz_1e21_V_per_m2": -1.07, "asymmetry": 0.46, "Vzz_axis": "towards a neighbouring Rh"}}}, "structure": {"cell": {"a": 8.513, "b": 3.806, "c": 5.383, "beta": 108.44}, "sites": [["Rh", "2a", 0, 0, 0], ["Rh", "4i", 0.3332, 0, 0.6658], ["Rh", "4i", 0.3353, 0, 0.1683], ["Ir", "2c", 0, 0, 0.5]], "relaxed_in": "r²SCAN", "starting_structure": "a calculated one from the Alexandria database"}, "ground_state": {"method": "r²SCAN", "program": "dft", "energy_above_hull_meV_per_atom": 2, "magnetic_order": "none"}, "notes_on_the_results": {"notes": ["The parameters are for atoms at rest. Velocities are for the γ ray of 73 keV. The splitting has the sign of eQVzz, for the ground level's tabulated quadrupole moment Q of +751 mb (Stone, IAEA, INDC(NDS)-0833, 2021).", "By Löwdin's projections in the DFT code, Ir's d orbitals hold 7.81 electrons, and dxy + dx²−y² − (dxz + dyz)/2 − dz² is −0.02, with z along the axis of Vzz. These counts move charge from anions to cations, so they compare only between sites with like neighbours, and to about 0.03 electron. A positive imbalance makes Vzz more positive, but uneven p orbitals, which aren't counted, often outweigh it.", "The isomer shift is against Ir metal, from the density at the nucleus by a straight line that is fitted to the measured shifts of 7 sites. So few sites make the known error itself unsure, and five of them are complex ions, which we calculated in salts of our own choice."]}, "run_times": {"this_property": ["r²SCAN single point with electric field gradients (6 atoms, 4,500 k-points): 55 s on 16 vCPUs (Intel Xeon).", "r²SCAN single point with electric field gradients on a coarser k-mesh as a check (6 atoms, 2,304 k-points): 91 s on 4 vCPUs (Intel Xeon).", "r²SCAN single point (6 atoms, 972 k-points): 31 s on 4 vCPUs (AMD EPYC).", "Together these used 23 vCPU-minutes."]}}